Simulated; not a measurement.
{"formula": "TiZn3", "space_group": "Pm-3m", "property": "surface energy and work function", "of": {"face": "(1 0 0)", "terminations": ["2 Zn, with TiZn at 1.94 Å beneath it as cut", "TiZn, with 2 Zn at 1.94 Å beneath it as cut"]}, "method": {"name": "r²SCAN on a slab", "program": "dft", "known_error": "In our r²SCAN tests on four faces of Fe and Ni, work functions were 0.25 to 1.0 eV too low, and Fe's mean surface energy matched measurement; other magnets' are untested."}, "notes": ["The slab was started in the crystal's magnetic order, and no other was tried at the face.", "The surface stress is rough: in our test on one face of a metal, it went from 0.8 to 1.9 N/m with the mesh and the thickness.", "The moments are sizes, for each element's outermost atoms, however deep those lie. Each is within a sphere whose radius is about 0.4 of its atom's shortest bond, so a change in that bond at the face changes the value by that alone.", "The cut breaks 26.6 Ti–Zn (2.74 Å) and 26.6 Zn–Zn (2.74 Å) bonds per nm², for the two new faces together.", "The slab's two sides differ, so its energy and stress are their means, and any pair of numbers is in the order of the terminations.", "The slab is bare and stoichiometric. A learned potential (PET-OMat) chose its cut and starting positions, from which r²SCAN relaxed it, with its middle held. A reconstruction may have been missed, and no other thickness was tried."], "caution": "The crystal's structure or ground state is in some doubt; see the notes after the results.", "values": {"mean_surface_energy_J_per_m2": 1.6, "work_function_eV": [3.66, 4.07], "mean_tensile_surface_stress_averaged_over_directions_N_per_m": 0.6, "outer_atoms_move_out_from_slab_middle_A": [{"Zn": -0.13}, {"Ti": 0.0, "Zn": 0.02}], "moment_within_spheres_of_topmost_atoms_μB": [{"Ti": 0.02}, {"Ti": 1.3}], "their_moment_within_spheres_in_the_crystal_μB": [{"Ti": 0.7}, {"Ti": 0.7}]}, "structure": {"cell": {"a": 3.878}, "sites": [["Ti", "1a", 0, 0, 0], ["Zn", "3c", 0, 0.5, 0.5]], "relaxed_in": "r²SCAN", "starting_structure": "a measured one from the Crystallography Open Database", "slab": {"atoms": 24, "thickness_A": 11.6, "surface_cell": {"a": 5.48, "b": 5.48, "gamma": 90.0}}}, "ground_state": {"method": "r²SCAN", "program": "dft", "energy_above_hull_meV_per_atom": 1, "magnetic_order": "antiferromagnetic"}, "notes_on_the_results": {"notes": ["The remaining notes are on the crystal's structure and ground state.", "Only some starts reach its moments, and DFT often gives such a metal moments that the real one lacks, so this one's may not be real."]}, "run_times": {"this_property": ["The learned potential PET-OMat, first guess at the structure, which DFT may not use (8 atoms): 7 s on 4 vCPUs (Intel Xeon).", "The learned potential PET-OMat, screening and relaxations of candidate slabs, 3 runs (at most 96 atoms): from 21 s (1 face) to 97 s (8 faces) on 16 vCPUs, summing to 2.5 min.", "r²SCAN relaxation in a fixed cell, 4 runs (spin-polarised, cell with vacuum): from 33 s (24 atoms, 49 k-points, 4 steps) to 89 s (32 atoms, 35 k-points, 4 steps) on 16 vCPUs (AMD EPYC), summing to 3.7 min.", "r²SCAN single point, 4 runs (spin-polarised, cell with vacuum): from 42 s (24 atoms, 100 k-points) to 2.6 min (32 atoms, 70 k-points) on 16 vCPUs (AMD EPYC), summing to 5.0 min.", "r²SCAN single point, 3 runs (8 atoms, spin-polarised): from 66 s (1,500 k-points) to 2.2 min (1,680 k-points) on 4 vCPUs (AMD EPYC), summing to 4.6 min.", "Together these used 3.3 vCPU-hours.", "These runs were for 4 cuts of its faces together."]}}